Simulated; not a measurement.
{"material": "amorphous SiO₂/largely crystalline HfO₂ with an oxide layer of 50% Ag and 50% Tl", "family": "dipole layers between amorphous silica and largely crystalline hafnia", "design": {"dopant": "Ag", "codopant": "Tl", "share": 50}, "added_cations_1e14_per_cm2": {"Ag": 3.63, "Tl": 3.63}, "method": "Learned potentials made this structure. NEP89 quenched the two films, and PET-MAD relaxed them, and then, with every mass set to 25 u, melted the middle of the stack at 5000 K, held it at 3200 K for 4.5 ps, cooled it to 1400 K in 9 ps and then to 100 K, and relaxed it. r²SCAN at 500 eV (PAW, Γ point, dipole correction) then relaxed it for up to 12 steps, towards 0.12 eV/Å. Atoms tagged 0 stayed where the potentials put them, and those tagged 2 moved as one body. The undoped stacks' and crystalline oxides' values were calculated beforehand in the DFT code, with the same PAW files. A threshold shift is the vacuum step of a blank, which is the same stack with a layer of HfO₂, less this stack's.", "check_against_measurements": "This method missed its check: for six elements, differences between mean shifts were 0.32 V off, where 0.25 was allowed and predicting no change gives 0.44. That supports a large change's direction, and not its size. The other quantities are unchecked. No measured shift was compared for Ag. No measured shift was compared for Tl.", "limits": "There is no silicon channel, gate metal or fixed charge, and the layer was put at the interface by hand. The potentials have no explicit long-range electrostatics. PET-MAD's energies favour large dipoles more than r²SCAN's do, so it probably exaggerates differences between layers. The slab's free faces can set its gap. The melt's height is fixed by an assumed volume for each oxide, which the added thickness mostly repeats.", "note": "This is one small glass. Its step scatters from glass to glass by 0.6 to 1.2 V, depending on the layer, so only the mean of many is a prediction. A state's shares are as the DFT code divides it among the atoms, and another division would give other shares.", "zero_of_the_shifts": "The blank only adds HfO₂ to HfO₂, which should shift nothing, yet its vacuum step lies 0.26 ± 0.05 V from that of the stack with no layer, for an unknown cause. So the zero of these shifts is unsure by about that much, and those from the blank were mostly more negative than the measured ones.", "threshold_shift_of_all_cells_V": {"mean": -0.949, "standard_error": 0.081, "cells": 123, "mean_from_the_stack_with_no_layer": -0.672}, "r2SCAN": {"vacuum_step_hafnia_less_silica_eV": -0.8, "slab_gap_eV": 2.512, "highest_filled_state_shares": {"O": 0.36, "Si": 0.02, "Hf": 0.0, "Tl": 0.0, "Ag": 0.61}, "lowest_empty_state_shares": {"O": 0.35, "Si": 0.01, "Hf": 0.07, "Tl": 0.33, "Ag": 0.24}, "threshold_shift_V": -0.793, "largest_force_left_eV_per_angstrom": 0.197, "dopants": {"Ag": {"effective_coordination_number": 2.2, "oxygen_bond_angstrom": 2.189, "share_of_its_oxygens_on_Si": 0.5, "share_of_its_oxygens_on_Hf": 0.5}, "Tl": {"effective_coordination_number": 3.48, "oxygen_bond_angstrom": 2.688, "share_of_its_oxygens_on_Si": 0.53, "share_of_its_oxygens_on_Hf": 0.47}}, "Si_O_Si_bridges": 46, "oxygens_on_one_Si": 4, "O_O_bonds": 0}, "structure_from_the_learned_potentials": {"cell_angstrom": [10.5, 10.5, 29.0], "elements": "O O O Si O O Si O O Si Si Si O O Si Si O Si O Si O Si Si Si O O Si O Si O O O Si Si O O Si O O Si O O Si O O O O O O O O O O Si O Si Si O O Si O O O O O O O O Si O O O O O O O Hf Hf Hf Hf Hf Hf O Hf O Hf O O O O Hf O Hf O O O Hf O O Hf O O O O O O Hf Hf O O O O Hf Hf O O O O O O O O O O Hf O O O O O Hf Hf Hf Hf O Hf O Hf O O O O O Hf Tl Ag Tl O O O Ag Tl Ag Ag Tl O", "tags": "100100001000001110111101111100100010100001000010111100110001100001110101211222212111111212221122221122111111212121212111212221212211222212121221111111111111", "positions_angstrom": [[10.414, 1.876, 12.837], [1.394, 6.51, 7.587], [8.62, 4.161, 5.33], [0.558, 5.645, 10.494], [8.257, 10.079, 8.87], [5.277, 7.773, 5.802], [3.845, 8.242, 6.37], [9.301, 0.424, 6.768], [5.051, 8.36, 10.321], [4.896, 7.31, 9.08], [1.675, 0.043, 8.956], [8.517, 4.153, 8.458], [9.757, 8.275, 7.501], [2.667, 0.768, 7.919], [8.362, 10.03, 10.52], [6.961, 2.291, 11.226], [5.63, 2.374, 12.163], [6.628, 7.547, 6.656], [4.255, 5.976, 9.803], [2.677, 0.093, 11.998], [4.039, 2.187, 10.069], [7.566, 7.684, 12.328], [4.367, 3.67, 6.373], [4.753, 8.27, 11.92], [9.781, 10.232, 11.322], [0.794, 4.319, 9.689], [8.375, 4.973, 11.365], [1.377, 10.133, 12.847], [2.022, 5.938, 6.205], [6.277, 7.185, 8.223], [7.902, 8.544, 10.975], [3.202, 4.806, 6.238], [3.911, 0.792, 6.908], [8.727, 9.536, 7.419], [6.519, 2.641, 9.7], [3.847, 7.892, 7.974], [10.346, 0.285, 12.773], [3.892, 2.138, 5.95], [4.679, 3.568, 7.962], [0.535, 7.675, 8.308], [0.061, 2.708, 6.499], [7.974, 3.438, 11.808], [7.195, 4.681, 6.0], [7.486, 8.92, 6.588], [1.434, 8.998, 8.552], [0.747, 5.16, 5.488], [9.904, 5.442, 11.724], [3.81, 9.864, 6.127], [0.08, 7.008, 9.717], [7.482, 0.754, 11.186], [6.115, 8.321, 12.788], [3.134, 1.606, 12.421], [7.202, 4.192, 7.538], [10.064, 4.243, 6.15], [7.375, 6.094, 11.978], [3.498, 5.721, 11.24], [5.148, 2.332, 8.891], [7.341, 6.294, 5.939], [0.371, 0.977, 8.754], [4.111, 2.634, 11.621], [2.264, 0.066, 10.447], [2.702, 7.331, 5.615], [9.688, 4.899, 7.601], [8.979, 2.593, 8.575], [5.714, 4.137, 5.522], [1.925, 6.091, 11.297], [3.738, 4.205, 11.794], [8.219, 4.993, 9.778], [9.943, 1.676, 7.623], [4.106, 6.824, 12.278], [5.21, 1.019, 7.904], [3.847, 9.535, 12.359], [9.967, 0.862, 23.67], [8.545, 7.883, 13.57], [9.978, 1.895, 19.814], [1.218, 3.255, 21.654], [2.97, 4.672, 22.135], [1.218, 2.009, 23.242], [8.223, 7.254, 23.245], [9.942, 5.672, 18.432], [6.47, 4.673, 22.135], [8.225, 3.012, 19.507], [4.888, 9.562, 18.048], [8.222, 8.262, 19.526], [8.236, 9.624, 18.001], [2.966, 0.337, 18.194], [6.529, 9.671, 20.02], [8.229, 8.503, 21.663], [6.503, 7.127, 19.867], [1.219, 5.782, 21.855], [9.97, 9.918, 22.148], [1.221, 8.504, 21.662], [1.254, 3.005, 19.476], [9.941, 7.124, 19.854], [9.974, 8.55, 23.624], [2.969, 8.552, 23.618], [8.219, 2.007, 23.24], [2.967, 3.305, 23.61], [2.978, 5.862, 16.124], [6.495, 5.68, 18.438], [9.968, 3.303, 23.615], [4.718, 0.534, 21.851], [9.925, 9.664, 20.03], [8.227, 4.372, 18.008], [8.236, 1.587, 17.947], [8.21, 6.838, 17.974], [4.729, 8.209, 19.523], [2.915, 5.685, 18.128], [4.721, 5.786, 21.847], [4.798, 4.33, 17.938], [6.467, 3.304, 23.606], [2.978, 4.383, 19.902], [2.967, 9.92, 22.144], [6.498, 0.425, 18.427], [2.974, 6.11, 23.663], [6.475, 4.406, 19.995], [8.221, 0.53, 21.856], [9.947, 4.411, 20.008], [1.069, 9.593, 18.055], [2.962, 1.868, 19.643], [2.969, 0.864, 23.666], [1.082, 6.851, 17.958], [1.217, 0.532, 21.857], [4.716, 3.26, 21.652], [6.468, 9.921, 22.143], [6.47, 1.897, 19.795], [6.471, 6.11, 23.662], [4.768, 1.529, 17.919], [8.225, 3.255, 21.654], [8.222, 5.783, 21.851], [9.957, 0.423, 18.444], [4.681, 2.996, 19.459], [4.717, 2.01, 23.236], [4.722, 7.256, 23.241], [9.97, 6.108, 23.668], [9.97, 4.67, 22.14], [1.156, 1.56, 17.894], [1.221, 7.255, 23.246], [1.123, 4.365, 18.0], [6.472, 8.552, 23.615], [2.975, 9.649, 19.901], [4.72, 8.508, 21.659], [6.466, 0.863, 23.664], [1.203, 8.227, 19.518], [4.423, 4.272, 15.294], [5.084, 9.897, 15.625], [10.133, 2.816, 15.054], [2.953, 7.137, 19.636], [2.986, 10.162, 16.197], [9.697, 10.291, 14.195], [0.971, 10.188, 15.479], [7.643, 9.527, 14.902], [2.938, 7.984, 16.028], [0.502, 2.778, 11.047], [0.502, 7.326, 13.819], [4.838, 6.811, 18.001]]}, "structure_after_r2SCAN": {"cell_angstrom": [10.5, 10.5, 29.0], "elements": "O O O Si O O Si O O Si Si Si O O Si Si O Si O Si O Si Si Si O O Si O Si O O O Si Si O O Si O O Si O O Si O O O O O O O O O O Si O Si Si O O Si O O O O O O O O Si O O O O O O O Hf Hf Hf Hf Hf Hf O Hf O Hf O O O O Hf O Hf O O O Hf O O Hf O O O O O O Hf Hf O O O O Hf Hf O O O O O O O O O O Hf O O O O O Hf Hf Hf Hf O Hf O Hf O O O O O Hf Tl Ag Tl O O O Ag Tl Ag Ag Tl O", "tags": "100100001000001110111101111100100010100001000010111100110001100001110101211222212111111212221122221122111111212121212111212221212211222212121221111111111111", "positions_angstrom": [[10.602, 1.878, 12.762], [1.394, 6.51, 7.587], [8.62, 4.161, 5.33], [0.56, 5.638, 10.472], [8.257, 10.079, 8.87], [5.277, 7.773, 5.802], [3.845, 8.242, 6.37], [9.301, 0.424, 6.768], [5.061, 8.368, 10.3], [4.896, 7.31, 9.08], [1.675, 0.043, 8.956], [8.517, 4.153, 8.458], [9.757, 8.275, 7.501], [2.667, 0.768, 7.919], [8.396, 10.031, 10.516], [6.985, 2.275, 11.214], [5.652, 2.375, 12.157], [6.628, 7.547, 6.656], [4.267, 5.97, 9.792], [2.702, 0.093, 11.973], [4.042, 2.213, 10.07], [7.595, 7.666, 12.369], [4.367, 3.67, 6.373], [4.772, 8.278, 11.891], [9.855, 10.279, 11.189], [0.819, 4.346, 9.616], [8.387, 4.962, 11.358], [1.408, 10.075, 12.772], [2.022, 5.938, 6.205], [6.277, 7.185, 8.223], [7.96, 8.556, 11.044], [3.202, 4.806, 6.238], [3.911, 0.792, 6.908], [8.727, 9.536, 7.419], [6.525, 2.621, 9.69], [3.847, 7.892, 7.974], [10.406, 0.316, 12.657], [3.892, 2.138, 5.95], [4.679, 3.568, 7.962], [0.535, 7.675, 8.308], [0.061, 2.708, 6.499], [7.995, 3.427, 11.776], [7.195, 4.681, 6.0], [7.486, 8.92, 6.588], [1.434, 8.998, 8.552], [0.747, 5.16, 5.488], [9.915, 5.42, 11.682], [3.81, 9.864, 6.127], [0.083, 7.009, 9.71], [7.497, 0.739, 11.19], [6.112, 8.269, 12.772], [3.167, 1.602, 12.417], [7.202, 4.192, 7.538], [10.064, 4.243, 6.15], [7.391, 6.087, 11.965], [3.497, 5.715, 11.215], [5.148, 2.332, 8.891], [7.341, 6.294, 5.939], [0.371, 0.977, 8.754], [4.137, 2.638, 11.621], [2.328, 0.067, 10.417], [2.702, 7.331, 5.615], [9.688, 4.899, 7.601], [8.979, 2.593, 8.575], [5.714, 4.137, 5.522], [1.932, 6.067, 11.27], [3.776, 4.219, 11.807], [8.211, 4.995, 9.764], [9.943, 1.676, 7.623], [4.093, 6.838, 12.248], [5.21, 1.019, 7.904], [3.901, 9.558, 12.329], [10.04, 1.217, 23.11], [8.493, 7.817, 13.665], [10.056, 2.265, 19.273], [1.291, 3.61, 21.094], [3.043, 5.027, 21.576], [1.291, 2.365, 22.682], [8.297, 7.609, 22.686], [10.01, 6.063, 17.874], [6.543, 5.028, 21.575], [8.29, 3.389, 18.963], [4.905, 9.977, 17.535], [8.3, 8.633, 18.972], [8.327, 9.995, 17.429], [3.106, 0.711, 17.675], [6.61, 10.026, 19.44], [8.302, 8.859, 21.103], [6.581, 7.484, 19.313], [1.292, 6.138, 21.295], [10.044, 10.273, 21.588], [1.294, 8.859, 21.102], [1.318, 3.4, 18.921], [10.013, 7.482, 19.308], [10.047, 8.906, 23.065], [3.042, 8.908, 23.058], [8.292, 2.362, 22.68], [3.04, 3.66, 23.051], [3.045, 6.39, 15.553], [6.577, 6.063, 17.886], [10.041, 3.658, 23.056], [4.792, 0.889, 21.292], [10.0, 10.017, 19.455], [8.295, 4.767, 17.488], [8.29, 1.966, 17.446], [8.291, 7.239, 17.412], [4.811, 8.584, 18.968], [3.013, 6.073, 17.553], [4.794, 6.142, 21.287], [4.831, 4.76, 17.42], [6.54, 3.659, 23.046], [3.022, 4.757, 19.345], [3.04, 10.276, 21.585], [6.559, 0.83, 17.884], [3.047, 6.465, 23.104], [6.539, 4.765, 19.43], [8.294, 0.886, 21.296], [10.051, 4.772, 19.428], [1.204, 10.007, 17.549], [3.02, 2.244, 19.076], [3.042, 1.219, 23.107], [1.131, 7.258, 17.389], [1.29, 0.887, 21.297], [4.79, 3.615, 21.092], [6.542, 10.276, 21.584], [6.529, 2.268, 19.267], [6.544, 6.465, 23.103], [4.861, 1.953, 17.376], [8.298, 3.61, 21.094], [8.295, 6.138, 21.292], [10.011, 0.824, 17.902], [4.747, 3.393, 18.912], [4.791, 2.365, 22.676], [4.795, 7.612, 22.682], [10.043, 6.463, 23.108], [10.044, 5.025, 21.58], [1.189, 1.989, 17.303], [1.294, 7.61, 22.687], [1.226, 4.747, 17.393], [6.545, 8.907, 23.056], [3.048, 9.995, 19.377], [4.793, 8.864, 21.1], [6.54, 1.219, 23.105], [1.282, 8.591, 18.977], [5.116, 5.69, 14.73], [5.117, 10.58, 14.988], [12.093, 3.064, 14.943], [3.042, 7.497, 19.035], [3.033, 10.734, 15.638], [9.66, 10.234, 13.973], [0.801, 10.143, 15.357], [7.619, 9.712, 14.772], [3.132, 8.535, 15.526], [0.616, 2.844, 11.022], [0.553, 7.341, 13.909], [4.956, 7.242, 17.388]]}, "run_times": ["melt and quench of 2 cells with the learned potential PET-MAD, 64 runs (156 atoms): 1,989 to 6,281 s each on 4 vCPUs (AMD EPYC, Intel Xeon).", "r²SCAN relaxation, 124 runs (156 atoms): 122 to 889 s each on 16 vCPUs (AMD EPYC, Intel Xeon).", "HSE06 single point, 4 runs (156 atoms): 450 to 810 s each on 16 vCPUs (AMD EPYC, Intel Xeon)."]}